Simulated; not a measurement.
{"formula": "AlTeBr", "space_group": "C2/m", "property": "refractive index and optical absorption", "method": {"name": "r²SCAN+rVV10 by independent particles, moved to HSE06's gap, without excitons, local fields, phonons or spin–orbit coupling", "program": "dft", "known_error": "In our tests on 54 crystals with direct gaps over 1.2 eV, it missed the refractive index measured below the gap by 3% on average, while Abbe numbers were about a quarter too high, and absorption near the edge was often only half the measured."}, "notes": ["Local fields would lower the index and the absorption most for light polarised perpendicular to its chains. If p, d or f levels of Te form a band edge, spin–orbit coupling mixes them, which can brighten a weak or forbidden transition, though not one that parity forbids, and can shrink the spread between polarisations.", "The onsets share the error of HSE06's gap. In our tests on 150 semiconductors to which it gave 1 to 4 eV, HSE06 missed the measured gap by 0.3 eV on average, and was up to about 1 eV too narrow in ionic ones.", "Coordinates of k are in the reciprocal axes of the conventional cell.", "The remaining notes are on the crystal's structure and ground state.", "The gap in r²SCAN+rVV10 is typically 20 to 30% too narrow, by our tests.", "With spin–orbit coupling a gap in r²SCAN+rVV10 is usually too narrow, so it needn't be nearer the real one than the gap without."], "caution": "Some of these results are doubtful; see the notes after them.", "structure": {"cell": {"a": 15.262, "b": 4.056, "c": 6.439, "beta": 93.24}, "sites": [["Al", "4i", 0.1672, 0, 0.0401], ["Te", "4i", 0.3289, 0, 0.2245], ["Br", "4i", 0.0613, 0, 0.2737]], "relaxed_in": "r²SCAN+rVV10", "starting_structure": "a calculated one from the Open Quantum Materials Database"}, "values": {"refractive_index_at_long_wavelengths": 2.19, "electronic_permittivity": 4.8, "refractive_index_at_589_nm": 2.3, "refractive_index_at_589_nm_by_polarisation": {"at 36° from c": 2.21, "at 39° from a": 2.27, "along b": 2.41}, "birefringence_at_long_wavelengths": 0.139, "birefringence_at_589_nm": 0.2, "abbe_number": 15, "onset_of_direct_absorption_at_1_per_μm_eV": 3.66, "onset_above_band_gap_eV": 0.75, "onset_of_direct_absorption_at_10_per_μm_eV": 3.87, "direct_absorption_at_589_nm_per_μm": 0, "efficiency_of_an_ideal_solar_cell_0.5_μm_thick_by_direct_absorption_percent": 1.1}, "ground_state": {"method": "r²SCAN+rVV10", "program": "dft", "energy_above_hull_meV_per_atom": 17, "magnetic_order": "none"}, "notes_on_the_results": {"notes": ["Every transition is moved up by 0.36 eV, which makes the least direct gap 3.06 eV, as in HSE06. The band gap in HSE06 is 2.91 eV, and without phonons nothing is absorbed between the two.", "The transition across r²SCAN+rVV10's least direct gap, at the zone-boundary point k = (0, 0, 0.5), is forbidden or nearly so: its Kane energy 2|p|²/m is under 0.01 eV. The first transition at that point whose mean Kane energy is 1 eV or more lies 0.84 eV higher.", "Direct absorption that is under 1 per μm, but can still matter in a thick piece, begins at the least direct gap of 3.06 eV.", "Some polarisation reaches 1 per μm at 3.48 eV, and at 4.21 eV all of them do, a spread of 0.73 eV. The first polarisation lies along b and the last at 21° from a, 90° apart.", "Up to 10 eV, the mean ε₂, smoothed by 0.1 eV, has peaks of 1.3 at 4.0 eV and 12 at 6.8 eV.", "Sunlight (AM1.5G) offers 2.4 mA/cm² above the band gap of 2.91 eV, of which a film 500 nm thick on a mirror, with no reflection at its front, absorbs 0.5 by direct transitions. With only the radiative loss of a perfect absorber with that gap, a film's efficiency would be 1.1%.", "Spin–orbit coupling, which is left out, narrows the least direct gap by 0.13 eV, and may move the onsets by as much.", "The remaining notes are on the crystal's structure and ground state.", "The crystal's relaxation moved far from the starting structure.", "The crystal lies 17 meV per atom above another structure of this formula, one from Alexandria in space group Pnnm."]}, "run_times": {"this_property": ["HSE06 single point (6 atoms, 48 k-points): 9 s on 16 vCPUs (AMD EPYC).", "r²SCAN+rVV10 single point with independent-particle optics (6 atoms, 120 k-points, 60-point k-mesh for the optics, 61 bands, k·p interpolation between the k-points): 31 s on 4 vCPUs (AMD EPYC).", "r²SCAN+rVV10 single point with independent-particle optics (6 atoms, 120 k-points, 1 k-point for the optics, 15 empty bands): 21 s on 4 vCPUs (AMD EPYC).", "Together these used 5.9 vCPU-minutes."]}}